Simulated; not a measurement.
{"series": "on α-cristobalite SiO₂(101) with 4.9 single silanols per nm²: first InMe₃ binds at O–H and loses Me as CH₄; then H₂O replaces the grafted group's Me with OH, releasing CH₄ (twice); and in this step ZrL₄ binds at the grafted group's O–H and loses L as HL", "what_changes": "the ligand L", "about": "These values are gathered from the members' own records, and the series may have further members that aren't given here. A pair of members is compared in the methods that have both. The methods disagree on it if two put it in opposite orders, each by more than any stated margin, and it's otherwise too close to tell if one is within that margin. Signs are counted likewise. A percentage is null where the mean size is within the margin. Agreement between methods doesn't show that they're right.", "quantities": [{"quantity": "the largest rise on the whole way from the reactants to the products, any desorption included, in eV", "methods_and_checks": ["Plane-wave PAW DFT on slabs in VASP 6.6.1, with no zero-point terms. A learned potential proposed the structures, r²SCAN+rVV10 converged them, and any other method is a single point on those. This sort of step missed our check against measurements. Against 4 measured apparent activation energies, of silanes with silica's OH and of water with Al–CH₃, with zero-point terms added, r²SCAN+rVV10 was off by 0.27 eV on average (31% of their mean size), and too low in 2. On the same structures the error was 0.26 eV (30%) in HSE06-D3(BJ), 0.28 eV (33%) in rev-vdW-DF2, 0.48 eV (56%) in RPBE. Of 5 differences over 0.3 eV between those cases, r²SCAN+rVV10 had the right sign in 3, and was off by 0.45 eV (55%) on average. One reference was measured in supercritical CO₂, and one is our slope through two measured rates. No barrier of a metal precursor, or on a nitride, was checked. As a rough test of energies, one molecule's ligand exchanges in r²SCAN+rVV10 released this share of a whole cycle's measured heat, which includes the film's condensation: 72% for Al₂O₃. These checks, and any counts of repeated searches, are from calculations in our DFT code, another code. On our DFT code's structures for 81 cases, VASP's barriers and energies differed from that code's by a mean 0.016 eV in r²SCAN+rVV10 (1.4% of their mean size), by 0.009 eV or less in HSE06-D3(BJ) and RPBE (under 1%), and by 0.031 eV in rev-vdW-DF2 (3%). In the 38 quickest of 64 cases that were repeated whole, r²SCAN+rVV10's values differed by a median 0.013 eV (1%). But three of those searches ended with another path or site, and had values up to fourfold, or 1.5 eV, apart. RPBE has no dispersion term, so can put a state that dispersion binds, as it does a large adsorbed molecule, far too high. The methods' agreement is therefore also counted without it."], "members": [{"member": "Cl", "note": "Its own record lists a doubt. It counts from a metastable hydroxide, unlike some other steps on grafted hydroxides, so a difference from those can be that of their forms. In such a lowest product the bridging O usually keeps an H, and the graft can gain a further bond to the surface, which the value includes.", "r²SCAN+rVV10": 1.57, "HSE06-D3(BJ)": 1.48, "rev-vdW-DF2": 1.38, "RPBE": 1.07}, {"member": "NMe₂", "note": "Its own record lists a doubt. Its largest rise ends at a product far above its lowest. It counts from a metastable hydroxide, unlike some other steps on grafted hydroxides, so a difference from those can be that of their forms. In such a lowest product the bridging O usually keeps an H, and the graft can gain a further bond to the surface, which the value includes.", "r²SCAN+rVV10": 1.46, "HSE06-D3(BJ)": 1.38, "rev-vdW-DF2": 1.35, "RPBE": 0.28}], "agreement": {"margin": 0.03, "all methods but RPBE": {"on_each_member's_sign": {"agree": 2, "disagree": 0}, "on_each_pair's_order": {"agree": 0, "disagree": 0, "too_close_to_tell": 1}}, "all methods": {"on_each_member's_sign": {"agree": 2, "disagree": 0}, "on_each_pair's_order": {"agree": 0, "disagree": 0, "too_close_to_tell": 1}}, "HSE06-D3(BJ) against r²SCAN+rVV10": {"on_each_member's_sign": {"agree": 2, "disagree": 0}, "on_each_pair's_order": {"agree": 1, "disagree": 0}, "mean_difference": -0.085, "mean_absolute_difference_as_percent_of_the_mean_size": 5.6, "mean_absolute_difference_in_changes_between_members_as_percent_of_their_mean_size": 9.1}, "rev-vdW-DF2 against r²SCAN+rVV10": {"on_each_member's_sign": {"agree": 2, "disagree": 0}, "on_each_pair's_order": {"agree": 0, "disagree": 0, "too_close_to_tell": 1}, "mean_difference": -0.15, "mean_absolute_difference_as_percent_of_the_mean_size": 9.9, "mean_absolute_difference_in_changes_between_members_as_percent_of_their_mean_size": 72.7}, "RPBE against r²SCAN+rVV10": {"on_each_member's_sign": {"agree": 2, "disagree": 0}, "on_each_pair's_order": {"agree": 1, "disagree": 0}, "mean_difference": -0.84, "mean_absolute_difference_as_percent_of_the_mean_size": 55.4, "mean_absolute_difference_in_changes_between_members_as_percent_of_their_mean_size": 618.2}}}, {"quantity": "the adsorption energy, in eV", "methods_and_checks": ["Plane-wave PAW DFT on slabs in VASP 6.6.1, with no zero-point terms. A learned potential proposed the structures, r²SCAN+rVV10 converged them, and any other method is a single point on those. This sort of step missed our check against measurements. Against 4 measured apparent activation energies, of silanes with silica's OH and of water with Al–CH₃, with zero-point terms added, r²SCAN+rVV10 was off by 0.27 eV on average (31% of their mean size), and too low in 2. On the same structures the error was 0.26 eV (30%) in HSE06-D3(BJ), 0.28 eV (33%) in rev-vdW-DF2, 0.48 eV (56%) in RPBE. Of 5 differences over 0.3 eV between those cases, r²SCAN+rVV10 had the right sign in 3, and was off by 0.45 eV (55%) on average. One reference was measured in supercritical CO₂, and one is our slope through two measured rates. No barrier of a metal precursor, or on a nitride, was checked. As a rough test of energies, one molecule's ligand exchanges in r²SCAN+rVV10 released this share of a whole cycle's measured heat, which includes the film's condensation: 72% for Al₂O₃. These checks, and any counts of repeated searches, are from calculations in our DFT code, another code. On our DFT code's structures for 81 cases, VASP's barriers and energies differed from that code's by a mean 0.016 eV in r²SCAN+rVV10 (1.4% of their mean size), by 0.009 eV or less in HSE06-D3(BJ) and RPBE (under 1%), and by 0.031 eV in rev-vdW-DF2 (3%). In the 38 quickest of 64 cases that were repeated whole, r²SCAN+rVV10's values differed by a median 0.013 eV (1%). But three of those searches ended with another path or site, and had values up to fourfold, or 1.5 eV, apart. RPBE has no dispersion term, so can put a state that dispersion binds, as it does a large adsorbed molecule, far too high. The methods' agreement is therefore also counted without it."], "members": [{"member": "Cl", "note": "Its own record lists a doubt. It counts from a metastable hydroxide, unlike some other steps on grafted hydroxides, so a difference from those can be that of their forms. In such a lowest product the bridging O usually keeps an H, and the graft can gain a further bond to the surface, which the value includes.", "r²SCAN+rVV10": -2.09, "HSE06-D3(BJ)": -2.07, "rev-vdW-DF2": -1.79, "RPBE": -0.68}, {"member": "NMe₂", "note": "Its own record lists a doubt. Its largest rise ends at a product far above its lowest. It counts from a metastable hydroxide, unlike some other steps on grafted hydroxides, so a difference from those can be that of their forms. In such a lowest product the bridging O usually keeps an H, and the graft can gain a further bond to the surface, which the value includes.", "r²SCAN+rVV10": -2.35, "HSE06-D3(BJ)": -2.2, "rev-vdW-DF2": -2.06, "RPBE": -0.32}], "agreement": {"margin": 0.03, "all methods but RPBE": {"on_each_member's_sign": {"agree": 2, "disagree": 0}, "on_each_pair's_order": {"agree": 1, "disagree": 0}}, "all methods": {"on_each_member's_sign": {"agree": 2, "disagree": 0}, "on_each_pair's_order": {"agree": 0, "disagree": 1}}, "HSE06-D3(BJ) against r²SCAN+rVV10": {"on_each_member's_sign": {"agree": 2, "disagree": 0}, "on_each_pair's_order": {"agree": 1, "disagree": 0}, "mean_difference": 0.085, "mean_absolute_difference_as_percent_of_the_mean_size": 3.8, "mean_absolute_difference_in_changes_between_members_as_percent_of_their_mean_size": 50.0}, "rev-vdW-DF2 against r²SCAN+rVV10": {"on_each_member's_sign": {"agree": 2, "disagree": 0}, "on_each_pair's_order": {"agree": 1, "disagree": 0}, "mean_difference": 0.295, "mean_absolute_difference_as_percent_of_the_mean_size": 13.3, "mean_absolute_difference_in_changes_between_members_as_percent_of_their_mean_size": 3.8}, "RPBE against r²SCAN+rVV10": {"on_each_member's_sign": {"agree": 2, "disagree": 0}, "on_each_pair's_order": {"agree": 0, "disagree": 1}, "mean_difference": 1.72, "mean_absolute_difference_as_percent_of_the_mean_size": 77.5, "mean_absolute_difference_in_changes_between_members_as_percent_of_their_mean_size": 238.5}}}, {"quantity": "the reaction energy, in eV", "methods_and_checks": ["Plane-wave PAW DFT on slabs in VASP 6.6.1, with no zero-point terms. A learned potential proposed the structures, r²SCAN+rVV10 converged them, and any other method is a single point on those. This sort of step missed our check against measurements. Against 4 measured apparent activation energies, of silanes with silica's OH and of water with Al–CH₃, with zero-point terms added, r²SCAN+rVV10 was off by 0.27 eV on average (31% of their mean size), and too low in 2. On the same structures the error was 0.26 eV (30%) in HSE06-D3(BJ), 0.28 eV (33%) in rev-vdW-DF2, 0.48 eV (56%) in RPBE. Of 5 differences over 0.3 eV between those cases, r²SCAN+rVV10 had the right sign in 3, and was off by 0.45 eV (55%) on average. One reference was measured in supercritical CO₂, and one is our slope through two measured rates. No barrier of a metal precursor, or on a nitride, was checked. As a rough test of energies, one molecule's ligand exchanges in r²SCAN+rVV10 released this share of a whole cycle's measured heat, which includes the film's condensation: 72% for Al₂O₃. These checks, and any counts of repeated searches, are from calculations in our DFT code, another code. On our DFT code's structures for 81 cases, VASP's barriers and energies differed from that code's by a mean 0.016 eV in r²SCAN+rVV10 (1.4% of their mean size), by 0.009 eV or less in HSE06-D3(BJ) and RPBE (under 1%), and by 0.031 eV in rev-vdW-DF2 (3%). In the 38 quickest of 64 cases that were repeated whole, r²SCAN+rVV10's values differed by a median 0.013 eV (1%). But three of those searches ended with another path or site, and had values up to fourfold, or 1.5 eV, apart. RPBE has no dispersion term, so can put a state that dispersion binds, as it does a large adsorbed molecule, far too high. The methods' agreement is therefore also counted without it."], "members": [{"member": "Cl", "note": "Its own record lists a doubt. In RPBE another of its products lies lower. It counts from a metastable hydroxide, unlike some other steps on grafted hydroxides, so a difference from those can be that of their forms. In such a lowest product the bridging O usually keeps an H, and the graft can gain a further bond to the surface, which the value includes.", "r²SCAN+rVV10": -0.91, "HSE06-D3(BJ)": -0.85, "rev-vdW-DF2": -0.71, "RPBE": 0.43}, {"member": "NMe₂", "note": "Its own record lists a doubt. In RPBE another of its products lies lower. Its largest rise ends at a product far above its lowest. It counts from a metastable hydroxide, unlike some other steps on grafted hydroxides, so a difference from those can be that of their forms. In such a lowest product the bridging O usually keeps an H, and the graft can gain a further bond to the surface, which the value includes.", "r²SCAN+rVV10": -2.67, "HSE06-D3(BJ)": -2.5, "rev-vdW-DF2": -2.36, "RPBE": -0.8}], "agreement": {"margin": 0.03, "all methods but RPBE": {"on_each_member's_sign": {"agree": 2, "disagree": 0}, "on_each_pair's_order": {"agree": 1, "disagree": 0}}, "all methods": {"on_each_member's_sign": {"agree": 1, "disagree": 1}, "on_each_pair's_order": {"agree": 1, "disagree": 0}}, "HSE06-D3(BJ) against r²SCAN+rVV10": {"on_each_member's_sign": {"agree": 2, "disagree": 0}, "on_each_pair's_order": {"agree": 1, "disagree": 0}, "mean_difference": 0.115, "mean_absolute_difference_as_percent_of_the_mean_size": 6.4, "mean_absolute_difference_in_changes_between_members_as_percent_of_their_mean_size": 6.2}, "rev-vdW-DF2 against r²SCAN+rVV10": {"on_each_member's_sign": {"agree": 2, "disagree": 0}, "on_each_pair's_order": {"agree": 1, "disagree": 0}, "mean_difference": 0.255, "mean_absolute_difference_as_percent_of_the_mean_size": 14.2, "mean_absolute_difference_in_changes_between_members_as_percent_of_their_mean_size": 6.2}, "RPBE against r²SCAN+rVV10": {"on_each_member's_sign": {"agree": 1, "disagree": 1}, "on_each_pair's_order": {"agree": 1, "disagree": 0}, "mean_difference": 1.6, "mean_absolute_difference_as_percent_of_the_mean_size": 89.7, "mean_absolute_difference_in_changes_between_members_as_percent_of_their_mean_size": 30.1}}}]}